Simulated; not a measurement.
{"formula": "ZnB12O14(OH)10", "space_group": "P2_1/c", "property": "the gap, split-off energies, and Rashba and valley splittings of an insulator", "method": {"name": "a study of the band edges with spin–orbit coupling, starting from the crystal as relaxed in r²SCAN+rVV10", "program": "dft", "settings": {"functional": "r2SCAN"}, "run_in": "r²SCAN with spin–orbit coupling", "as_run": ["The DFT code calculated the crystal again in r²SCAN with spin–orbit coupling, self-consistently and with no atom moved."], "in_general": "The DFT code finds the band edges self-consistently with spin–orbit coupling, on the ground state's structure. A Rashba or other linear coefficient is half the slope at which the spins' branches part, from where time reversal joins them. In r²SCAN, split-off energies lie typically 5% under the measurements in Carrier and Wei (arXiv:cond-mat/0403409). One giant Rashba splitting matches Sakano's photoemission (arXiv:1205.3005). The gaps are too narrow. The DFT code gives the levels and spins. Our own scripts take their differences and slopes, and take the crystal field out of a split-off energy by Hopfield's model."}, "notes": ["The DFT code calculated the crystal again in r²SCAN with spin–orbit coupling, self-consistently and with no atom moved.", "The crystal has an inversion, which with time reversal keeps every level twofold, so no band's spins are split."], "structure": {"cell": {"a": 11.416, "b": 8.519, "c": 8.615, "beta": 102.65}, "sites": [["Zn", "2a", 0, 0, 0], ["H", "4e", 0.1827, 0.117, 0.3492], ["H", "4e", 0.2093, 0.6421, 0.5066], ["H", "4e", 0.2659, 0.5925, 0.0693], ["H", "4e", 0.3235, 0.2252, 0.7043], ["H", "4e", 0.41, 0.0988, 0.9317], ["B", "4e", 0.0201, 0.247, 0.7511], ["B", "4e", 0.0861, 0.5184, 0.2037], ["B", "4e", 0.1471, 0.2039, 0.557], ["B", "4e", 0.2825, 0.0396, 0.14], ["B", "4e", 0.3512, 0.6011, 0.897], ["B", "4e", 0.4745, 0.5987, 0.7077], ["O", "4e", 0.0106, 0.0775, 0.7678], ["O", "4e", 0.0495, 0.2133, 0.1], ["O", "4e", 0.0842, 0.6762, 0.222], ["O", "4e", 0.1309, 0.202, 0.3812], ["O", "4e", 0.1606, 0.455, 0.116], ["O", "4e", 0.1864, 0.5353, 0.5252], ["O", "4e", 0.2653, 0.2142, 0.1194], ["O", "4e", 0.2751, 0.0033, 0.3042], ["O", "4e", 0.3293, 0.6539, 0.0373], ["O", "4e", 0.3985, 0.0006, 0.1103], ["O", "4e", 0.4196, 0.1422, 0.8295], ["O", "4e", 0.4514, 0.8464, 0.3483]], "relaxed_in": "r²SCAN+rVV10", "starting_structure": "a measured one from the Crystallography Open Database"}, "values": {"band_gap_with_spin–orbit_coupling_in_r²SCAN_in_eV": 6.51, "split-off_energy_of_the_valence_edge_in_r²SCAN_in_eV": null, "spin_splitting_at_the_valence_edge_in_r²SCAN_in_meV": 0, "linear_coefficient_of_the_valence_edge's_spin_splitting_in_r²SCAN_in_eV_Å": 0, "share_of_Rashba's_pattern_in_the_valence_edge's_spins_in_r²SCAN_in_%": 0, "share_of_the_valence_edge's_spins_on_one_axis_in_r²SCAN_in_%": null, "overall_share_of_the_valence_edge's_spins_on_one_axis_in_r²SCAN_in_%": null, "split-off_energy_of_the_conduction_edge_in_r²SCAN_in_eV": null, "spin_splitting_at_the_conduction_edge_in_r²SCAN_in_meV": 0, "linear_coefficient_of_the_conduction_edge's_spin_splitting_in_r²SCAN_in_eV_Å": 0, "share_of_Rashba's_pattern_in_the_conduction_edge's_spins_in_r²SCAN_in_%": 0, "share_of_the_conduction_edge's_spins_on_one_axis_in_r²SCAN_in_%": null, "overall_share_of_the_conduction_edge's_spins_on_one_axis_in_r²SCAN_in_%": null, "valley_splitting_of_the_valence_edge_in_r²SCAN_in_meV": 0}, "notes_on_the_results": {"notes": ["Band gap with the coupling: 6.51 eV, indirect, from the zone-boundary point k = (0.5, 0, 0) to Γ, against 6.51 eV without it. At the conduction edge's k-point the direct gap is only 4.8 meV wider. Here k is in the reciprocal axes of the conventional cell.", "Without the coupling, neither edge is a threefold level that lies clear of the other bands, so no split-off energy is given."]}, "run_times": {"this_calculation": ["r²SCAN single point, 2 runs (94 atoms): 16 s (12 k-points) and 46 s (54 k-points) on 16 vCPUs.", "r²SCAN single point with band energies, 2 runs (94 atoms, 12 k-points): 33 s (bands at 21 k-points) and 1.7 min (bands at 60 k-points) on 16 vCPUs.", "r²SCAN+SOC single point with band energies (94 atoms, 12 k-points, with a search for the band edges over many further k-points): 54 s on 16 vCPUs (AMD EPYC).", "Together these used 67 vCPU-minutes."]}}